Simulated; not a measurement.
{"formula": "CsAgCeBr6", "space_group": "P-31c", "property": "refractive index and optical absorption", "method": {"name": "r²SCAN+rVV10 by independent particles, moved to HSE06's gap, without excitons, local fields, phonons or spin–orbit coupling", "program": "dft", "known_error": "In our tests on 54 crystals with direct gaps over 1.2 eV, it missed the refractive index measured below the gap by 3% on average, while Abbe numbers were about a quarter too high, and absorption near the edge was often only half the measured."}, "notes": ["The onsets share the error of HSE06's gap. In our three tests on gaps that end in an empty f level, HSE06 without spin–orbit coupling lay 0 to 1.1 eV above the measured optical gap.", "Coordinates of k are in the reciprocal axes of the conventional cell.", "The remaining notes are on the crystal's structure and ground state.", "r²SCAN leaves the 4f electron of trivalent Ce at the Fermi level, which can make an insulator a metal. A partly filled 4f shell has several states in r²SCAN, and a calculation can end in one that is up to 0.1 eV per atom above the lowest.", "r²SCAN+rVV10 puts Cu's and Ag's filled d levels too high, so such a compound's gap is typically 1 to 2 eV too narrow, and can close."], "caution": "Some of these results are doubtful; see the notes after them.", "values": {"refractive_index_at_long_wavelengths": 1.89, "electronic_permittivity": 3.59, "refractive_index_at_589_nm": 2.81, "refractive_index_at_589_nm_by_polarisation": {"across c": 3.11, "along c": 2.14}, "birefringence_at_long_wavelengths": 0.099, "birefringence_at_589_nm": 0.971, "abbe_number": null, "onset_of_direct_absorption_at_1_per_μm_eV": 2.01, "onset_above_band_gap_eV": 0.11, "onset_of_direct_absorption_at_10_per_μm_eV": 2.07, "direct_absorption_at_589_nm_per_μm": 21, "efficiency_of_an_ideal_solar_cell_0.5_μm_thick_by_direct_absorption_percent": 15.0}, "structure": {"cell": {"a": 7.044, "c": 16.837}, "sites": [["Cs", "2b", 0, 0, 0], ["Ag", "2c", "1/3", "2/3", 0.25], ["Ce", "2d", "2/3", "1/3", 0.25], ["Br", "12i", 0.0055, 0.3538, 0.6522]], "relaxed_in": "r²SCAN+rVV10", "starting_structure": "a calculated one from the Alexandria database"}, "ground_state": {"method": "r²SCAN+rVV10", "program": "dft", "energy_above_hull_meV_per_atom": 62, "magnetic_order": "none"}, "notes_on_the_results": {"notes": ["Every transition is moved up by 1.17 eV, which makes the least direct gap 1.90 eV, as in HSE06. That is also its band gap.", "The transition across r²SCAN+rVV10's least direct gap, at a point near k = (0.66, −0.32, 0.37), is forbidden or nearly so: its Kane energy 2|p|²/m is under 0.01 eV. No transition at that point up to 3.0 eV higher has a mean Kane energy of 1 eV.", "The polarisations' onsets lie close together: their spread, from where one reaches 1 per μm to where all do, is 0.05 eV.", "Up to 9 eV, the mean ε₂, smoothed by 0.1 eV, has 6 peaks, of which the lowest in energy and the most prominent are 3.5 at 2.2 eV, 2.2 at 5.1 eV, 2.7 at 6.8 eV and 4.5 at 8.5 eV.", "Light of 589 nm lies above the direct gap, so the index there is the real part of a complex one, which we haven't tested and which can change fast with the wavelength. The mean index doesn't rise from 656 nm to 486, where it is 2.24 and 1.58, so it has no Abbe number.", "Sunlight (AM1.5G) offers 17.0 mA/cm² above the band gap of 1.90 eV, of which a film 500 nm thick on a mirror, with no reflection at its front, absorbs 10.3. With only the radiative loss of a perfect absorber with that gap, a film's efficiency would be 15.0%. That is as uncertain as the absorption near the edge.", "The shift exceeds the gap that it corrects, so the strength of the absorption near the edge is uncertain. r²SCAN+rVV10 misplaces the f levels of Ce, so the transitions from or to them are unreliable.", "Spin–orbit coupling, which is left out, narrows the least direct gap by 0.21 eV, and may move the onsets by as much.", "The remaining notes are on the crystal's structure and ground state.", "Its Ce comes out tetravalent, with no moment, which is doubtful in a compound without N, O, F or Cl: in our tests Ce was trivalent in all 30 such compounds that had a gap and a measured structure, though most of their formulas ask for that. So the real crystal, if it exists, may have moments on Ce, and then a narrower gap or none, whatever the method's usual error."]}, "run_times": {"this_property": ["HSE06 single point with band energies (18 atoms, 32 k-points, bands at 1 k-point): 2.0 min on 32 vCPUs (Intel Xeon).", "r²SCAN+rVV10 single point with independent-particle optics (18 atoms, 75 k-points, 227 bands, k·p interpolation between the k-points): 20 s on 16 vCPUs (AMD EPYC).", "r²SCAN+rVV10 single point with independent-particle optics (18 atoms, 75 k-points, 1 k-point for the optics, 56 empty bands): 44 s on 16 vCPUs (Intel Xeon).", "Together these used 82 vCPU-minutes."]}}